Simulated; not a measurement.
{"material": "amorphous Hf₃₆Ta₃₃Si₃₁ oxide", "nominal_atomic_percent": {"Hf": 11.37, "O": 68.4, "Si": 9.79, "Ta": 10.43}, "how_its_cells_were_made": "The learned potential PET-MAD-S 1.6 cooled 6 melts of about 99 atoms (starting temperature 4400 to 4500 K) at 96 to 99 K/ps, with its pressure corrected to DFT's, to 45% of their starting temperature, and then to 300 K in a few ps. VASP, in r²SCAN+rVV10 without spin, then relaxed each glass's atoms and volume at 0 K. Springs kept the hot anions from pairing. So fast a quench leaves more disorder than a real glass has, and the composition may really crystallise or unmix.", "cell": "Number 6 of 6. One cell's values scatter about the glass's.", "atoms_in_the_cell": {"Hf": 11, "O": 67, "Si": 10, "Ta": 10}, "structure": {"method": "A learned potential's quench, last relaxed in r²SCAN+rVV10 by our DFT code.", "cubic_cell_side_angstrom": 11.087, "positions_angstrom": {"Hf": [[7.64, 1.34, 9.96], [11.01, 2.55, 3.26], [3.86, 2.99, 2.35], [4.68, 8.97, 1.35], [1.38, 5.52, 3.04], [9.48, 5.37, 1.71], [10.42, 1.76, 8.19], [3.29, 5.98, 0.57], [2.37, 4.61, 9.04], [9.91, 8.21, 3.86], [5.04, 9.54, 6.53]], "O": [[1.88, 6.41, 9.79], [6.66, 2.57, 6.25], [4.62, 10.8, 0.74], [4.92, 4.4, 5.64], [3.01, 0.85, 10.06], [7.78, 4.61, 5.15], [0.3, 1.78, 1.22], [5.69, 0.98, 9.81], [4.34, 3.62, 8.15], [3.96, 1.43, 3.52], [10.17, 8.67, 5.73], [4.33, 2.36, 0.58], [3.53, 9.14, 2.91], [5.07, 6.61, 1.41], [8.17, 8.08, 9.27], [8.08, 7.44, 4.0], [7.51, 2.02, 0.77], [9.09, 3.54, 2.87], [6.92, 3.24, 9.61], [5.81, 8.83, 8.22], [10.99, 4.29, 4.54], [5.67, 3.57, 2.89], [0.72, 3.29, 9.07], [1.97, 2.9, 3.31], [6.36, 11.08, 6.57], [3.76, 10.75, 7.57], [1.52, 6.77, 1.37], [1.95, 4.08, 11.04], [9.86, 10.61, 0.16], [9.96, 6.23, 6.62], [8.25, 1.43, 7.97], [6.15, 8.43, 10.86], [3.17, 4.92, 2.25], [9.98, 4.71, 10.98], [1.49, 8.59, 4.42], [3.62, 8.13, 6.09], [3.38, 8.03, 0.15], [8.65, 0.88, 5.49], [6.73, 5.94, 10.17], [1.2, 7.37, 6.72], [1.16, 0.96, 7.74], [1.42, 9.89, 0.6], [6.48, 8.53, 2.27], [1.79, 9.23, 9.17], [8.22, 9.92, 3.77], [10.57, 9.36, 2.47], [7.66, 10.34, 9.76], [2.31, 6.2, 4.62], [5.98, 8.93, 4.88], [2.97, 10.65, 5.09], [10.12, 10.86, 8.63], [1.55, 11.03, 3.07], [8.65, 7.15, 1.19], [9.82, 2.13, 10.06], [10.55, 6.44, 3.18], [0.57, 1.65, 4.94], [7.46, 4.95, 1.51], [9.86, 0.79, 3.06], [10.67, 8.18, 10.8], [2.48, 4.77, 7.03], [10.49, 8.27, 8.32], [6.63, 5.02, 7.43], [3.2, 2.43, 6.05], [0.21, 4.21, 1.89], [7.32, 1.39, 3.38], [4.19, 5.11, 10.05], [9.83, 3.33, 6.95]], "Si": [[7.07, 8.68, 3.78], [6.49, 4.15, 6.04], [10.72, 7.7, 6.88], [4.46, 0.98, 10.84], [6.81, 8.93, 9.45], [2.38, 9.81, 3.79], [2.26, 7.54, 5.51], [8.51, 0.44, 3.92], [3.73, 3.84, 6.62], [7.42, 1.17, 6.57]], "Ta": [[6.86, 6.76, 0.77], [7.32, 2.98, 2.31], [2.34, 10.95, 8.63], [9.63, 4.65, 5.74], [0.07, 10.81, 1.5], [9.6, 9.37, 9.63], [1.43, 8.13, 10.72], [0.15, 3.32, 11.01], [2.44, 1.39, 4.68], [5.89, 4.6, 9.12]]}}, "density": {"method": "The volume that VASP's r²SCAN+rVV10 gave after the learned potential's quench.", "known_error": "It was 4% from the measured density (root mean square) in 45 oxide glasses and dense films.", "g_per_cm3": 6.25}, "thermal_conductivity": {"method": "Calculated by the harmonic theory of Allen and Feldman, in r²SCAN+rVV10 without spin, by our plane-wave PAW DFT code. That relaxed the cell's atoms again at its volume, to 0.003 eV/Å, and found its force constants by perturbation theory, at 500 eV and Γ. They were interpolated to 4×4×4 wavevectors, with the long-ranged forces of the Born charges. A mode's diffusivity sums its couplings to the others by the heat flux, and we gave that sum's delta function a Gaussian's standard deviation of 1.2 meV, which is four spacings of the lower half of the modes. The modes have Bose–Einstein statistics, and the structure is frozen at every temperature. Anharmonicity, the long free paths of sound waves, any electrons' heat and a film's interfaces are left out.", "known_error": "It usually reads low, and it failed its check on films. For about 55 bulk oxide glasses at room temperature, it gave a median 0.8 of the measured value, and 0.65 to 1.1 for eight in ten. About a quarter of those were measured as diffusivities, which we multiplied by our own heat capacities. For 19 oxide and nitride films the median was 0.8 too, but that range was 0.5 to 1.6, and it predicted the changes between one laboratory's films no better than assuming none. In–Zn and In–Ga–Zn oxides read 0.45 to 0.75, and no oxide of Hf or Zr could be checked. Other temperatures are nearly unchecked, and the cold values can be much lower still, as Si₃N₄'s was at 100 K.", "cautions": ["Some of these results are doubtful; see the notes after them."], "at_300_k_w_per_m_k": 0.615, "along_x_y_and_z_at_300_k_w_per_m_k": [0.635, 0.614, 0.598], "by_temperature_w_per_m_k": {"100 K": 0.348, "150 K": 0.452, "200 K": 0.524, "250 K": 0.576, "300 K": 0.615, "400 K": 0.669, "500 K": 0.702, "600 K": 0.723}, "notes_on_the_results": {"cautions": ["In this cell, some interpolated modes away from Γ are imaginary, and are left out."]}}, "dielectric_response": {"method": "Perturbation theory in r²SCAN+rVV10 by our DFT code, on a shifted 2×2×2 mesh, with the ions' part from the harmonic modes at Γ. One soft mode can dominate that part in a cell.", "known_error": "These weren't themselves checked against measurements. In 356 oxide cells both constants were a median 2% above those of a method in VASP, whose static constant erred by about 25% against measured oxides. That one was 1.6 to 1.8 times too high for five of nine films with much La or Zr, and only 0.4 to 0.6 of the four highest measured constants, those of Nb₂O₅, SrTa₂O₆, LaLuO₃ and a bismuth borate.", "electronic_dielectric_constant": 3.44, "static_dielectric_constant": 21.5, "mean_born_charges_e": {"Hf": 4.88, "O": -2.15, "Si": 3.64, "Ta": 5.38}}, "run_times": ["r²SCAN+rVV10 relaxation, perturbation theory with a field and Allen–Feldman sums in our DFT code (98 atoms): 602 s on 16 vCPUs (AMD EPYC)."]}